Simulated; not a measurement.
{"formula": "NaTcCl4", "space_group": "P-1", "property": "band gap", "method": {"name": "HSE06, without phonons or spin–orbit coupling", "program": "dft", "known_error": "In our one test on a magnet of a 4d or 5d metal HSE06's gap was about 2 eV wider than the measured one, and in 44 magnetic insulators of 3d metals it missed by 0.7 eV on average."}, "notes": ["Excitations within a partly filled d shell can absorb light far below this gap.", "Coordinates of k are in the reciprocal axes of the conventional cell.", "The remaining notes are on the crystal's structure and ground state.", "r²SCAN+rVV10 can choose the wrong magnetic order, or give one to a crystal that really has none."], "caution": "The crystal's structure or ground state is in some doubt; see the notes after the results.", "structure": {"cell": {"a": 7.585, "b": 7.054, "c": 7.891, "alpha": 77.41, "beta": 49.21, "gamma": 62.13}, "sites": [["Na", "2i", 0.0358, 0.2334, 0.494], ["Tc", "2i", 0.4962, 0.6544, 0.5035], ["Cl", "2i", 0.0577, 0.8855, 0.7656], ["Cl", "2i", 0.068, 0.4174, 0.7547], ["Cl", "2i", 0.4616, 0.8194, 0.2303], ["Cl", "2i", 0.4733, 0.3509, 0.2209]], "relaxed_in": "r²SCAN+rVV10", "starting_structure": "a calculated one from the Alexandria database"}, "values": {"band_gap_eV": 2.94, "gap_type": "indirect", "valence_top_at": "zone-boundary point k = (0.5, 0.5, 0)", "conduction_bottom_at": "zone-boundary point k = (0.5, 0, 0.5)", "least_direct_gap_eV": 3.0, "least_direct_gap_at": "zone-boundary point k = (0, 0.5, 0)"}, "ground_state": {"method": "r²SCAN+rVV10", "program": "dft", "energy_above_hull_meV_per_atom": 45, "band_gap_eV": 1.66, "magnetic_order": "antiferromagnetic"}, "notes_on_the_results": {"notes": ["The remaining notes are on the crystal's structure and ground state.", "The crystal's relaxation moved far from the starting structure."]}, "run_times": {"this_property": ["HSE06 single point with band energies (12 atoms, 36 k-points, bands at 7 k-points, spin-polarised): 89 s on 16 vCPUs (Intel Xeon)."]}}